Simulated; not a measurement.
{"formula": "CaFe4Sb12", "space_group": "Im-3", "property": "the elastic constants, and the bulk, shear and Young's moduli, in a hybrid", "method": {"name": "small strains in a hybrid, starting from the crystal as relaxed in B3LYP", "program": "dft", "run_in": "B3LYP", "by_quantity": ["elastic constant C₁₁, elastic constant C₁₂, elastic constant C₁₃, elastic constant C₃₃, elastic constant C₄₄, elastic constant C₆₆, isotropic Poisson's ratio, isotropic shear modulus, isotropic Young's modulus: B3LYP; perhaps far from converged in the k-mesh"], "in_general": "The crystal is strained slightly along each independent direction, in the hybrid that relaxed it and its own magnetic order. Each cell's atoms are relaxed on a coarse k-mesh, and r²SCAN's change of stress on a fine one corrects for that, except in a magnetic or correlated insulator, or where a strain nearly closes r²SCAN's gap. The moduli are Hill's means at 0 K. The DFT code relaxes the crystal and each strained cell's atoms, and gives the stresses. Our own scripts combine them and fit the constants.", "caveats": ["A hybrid's shear constants of a metal may be far from converged on this k-mesh, and any instability may be the mesh's. In one test in PBE0, C₁₁ − C₁₂ ran from −29 to +86 GPa over five meshes.", "Those differ slightly, which adds to the error of any difference between the runs, and can by itself fail a check."]}, "caution": "Some of these results are doubtful; see the notes after them.", "values": {"bulk_modulus_in_GPa": 47, "shear_modulus_in_GPa": 44, "Young's_modulus_in_GPa": 100}, "structure": {"cell": {"a": 9.446}, "sites": [["Ca", "2a", 0, 0, 0], ["Fe", "8c", 0.25, 0.25, 0.25], ["Sb", "24g", 0, 0.1553, 0.339]], "relaxed_in": "B3LYP", "starting_structure": "a calculated one from the Materials Project"}, "notes_on_the_results": {"notes": ["The DFT code strained the relaxed crystal in B3LYP. Its largest moment is 2.10 μB. Its stresses are corrected for a coarse k-mesh by runs of r²SCAN. r²SCAN has next to no gap there, so that correction is rough. With unscreened exchange a metal's shear constants may be further off. In our tests of HSE06 on six metals, a third fewer k-points along each axis of the coarse mesh moved the bulk modulus by up to 1% and the shear modulus by up to 17%. None of the six had moments, and a magnet's moduli may move more. HSE06 is poor for d metals. In a magnetic alloy or element, B3LYP has several states of the d orbitals, and one of lower symmetry may lie below this one. In our tests in HSE06 one did in four of eight such metals, by 0.04 to 0.21 eV per atom.", "Elastic constants in GPa (atoms relaxed under strains of about 2%): C₁₁ = 127, C₁₂ = 6.9, C₄₄ = 35.4.", "A polycrystal, by Hill's mean: bulk modulus 46.8 GPa, shear modulus 43.7 GPa, Young's modulus 100 GPa, Poisson's ratio 0.14.", "Held at B3LYP's lattice and not its own, and with its atoms relaxed, r²SCAN gives a bulk modulus of 39.5 GPa and a shear modulus of 42.1 GPa."], "on_the_method": {"caveats": ["The DFT code strained the relaxed crystal in B3LYP. Its largest moment is 2.10 μB. Its stresses are corrected for a coarse k-mesh by runs of r²SCAN.", "r²SCAN has next to no gap there, so that correction is rough. With unscreened exchange a metal's shear constants may be further off. In our tests of HSE06 on six metals, a third fewer k-points along each axis of the coarse mesh moved the bulk modulus by up to 1% and the shear modulus by up to 17%.", "None of the six had moments, and a magnet's moduli may move more. HSE06 is poor for d metals. In a magnetic alloy or element, B3LYP has several states of the d orbitals, and one of lower symmetry may lie below this one. In our tests in HSE06 one did in four of eight such metals, by 0.04 to 0.21 eV per atom."]}}, "run_times": {"this_calculation": ["r²SCAN relaxation in a fixed cell for the elastic constants, 3 runs (34 atoms, 5×5×5 k-mesh, spin-polarised): from 7.6 min (5 steps) to 32 min (6 steps) on 16 vCPUs (AMD EPYC), summing to 59 min.", "B3LYP relaxation in a fixed cell for the elastic constants, 3 runs (34 atoms, 4 k-points, spin-polarised): from 17 min (5 steps) to 1.7 h (7 steps) on 32 vCPUs (AMD EPYC), summing to 2.8 h.", "r²SCAN single point for the elastic constants, 3 runs (34 atoms, 4 k-points, spin-polarised): 16 to 39 s each on 4 vCPUs (AMD EPYC), summing to 93 s.", "r²SCAN single point for the elastic constants, 3 runs (34 atoms, 5×5×5 k-mesh, spin-polarised): 79 s to 19 min each on 16 vCPUs (Intel Xeon), summing to 34 min.", "Together these used 115 vCPU-hours."]}}